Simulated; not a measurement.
{"material": "A free film of monoclinic (P2₁/c) Hf0.5Zr0.5O2 with (-111) faces, 6 layers of cations thick, at its crystal's own lattice, with 2 × (H2O taken up) on each face of the cell, doped with 1 × (2 La for Hf and 1 O vacancy) in the cell", "series": ["A free film of monoclinic (P2₁/c) Hf0.5Zr0.5O2 with (-111) faces, 6 layers of cations thick, at its crystal's own lattice, with both faces ended alike, doped with 1 × (2 La for Hf and 1 O vacancy) in the cell. What changes is the ending.", "A free film of a compound in the phase monoclinic (P2₁/c) with (-111) faces, 6 layers of cations thick, at its crystal's own lattice, with 2 × (H2O taken up) on each face of the cell, doped with 1 × (2 La for the host's cation and 1 O vacancy) in the cell. What changes is the compound.", "A free film of monoclinic (P2₁/c) Hf0.5Zr0.5O2 with (-111) faces, 6 layers of cations thick, at its crystal's own lattice, with 2 × (H2O taken up) on each face of the cell, doped with 1 × (a dopant's neutral group) in the cell. What changes is the dopant.", "A free film of Hf0.5Zr0.5O2, 6 layers of cations thick, with 4 in each, at its crystal's own lattice, with 2 × (H2O taken up) on each face of the cell, doped with 1 × (2 La for Hf and 1 O vacancy) in the cell. What changes is the phase and its face."], "method": "Plane-wave PAW DFT in VASP 6.6.1, with static nuclei and a 600 eV cutoff, on a neutral periodic film of Zr12Hf10La2O51H8 with 14 Å of vacuum and a dipole correction. It was cut from the crystal's r²SCAN+rVV10 structure (indexed on a cell of 5.107, 5.209 and 5.268 Å at 90.0°, 99.2° and 90.0°), with a face of 6.726 × 7.295 Å at 63.6°. Hf and Zr fill alternate planes, which cross the film. Energies are on a 1×2 k-mesh that is shifted off Γ. Levels are on a 2×2 one with Γ, which can miss a band's edge, and so are HSE06's energies, as differences from r²SCAN+rVV10's. One-shot HSE06 is HSE06's energy and levels on r²SCAN+rVV10's orbitals, without self-consistency. There is no vibrational energy, substrate or electrode. The cell has 24 cation sites, 4 in each layer, so the dopants aren't dilute. At each depth the learned potential PET-MAD, with an electrostatic term of ours, searched their sites and surroundings, from the undoped film's r²SCAN+rVV10 structure. The dopants stay in the named layers of cations, or for an anion beside them, and anything that only balances their charge may lie about a layer further. The middle is only 2 layers under a face's, so it isn't the bulk. It is both central layers, which dopants may share, so the sign of the vacuum's step there can depend on which the search took. The faces' water and hydroxyls start as in the undoped film. Their protons may move, and their O may be replaced or taken, but they weren't otherwise searched again. A vacancy is the undoped film's site that ends empty, so one at an adsorbed water's or hydroxyl's place means that this has filled the vacancy in the lattice. A dopant may also take a Zr's place, and that Zr then takes a nearby Hf's in its layer. r²SCAN+rVV10 relaxed the lowest few, with every atom free and steps from PET-MAD, and the other functionals' values are single points on the lowest that keeps the phase, or failing that the lowest. For the solution energy the undoped film takes up 2 cations of hexagonal La2O3 and gives off 2 cations of monoclinic HfO2. By our own mark, a doped film keeps its phase if the bonds of the half of its cations that lie furthest from the dopants are, as vectors, within 0.16 Å of the undoped film's on average.", "known_errors": ["r²SCAN+rVV10's segregation energies, against 4 estimated from annealed surfaces (Y in ZrO2 and Al2O3, Ca in MgO and Mg in Al2O3): 143% off on average (our mark is 50%), and 3 are too large in size; 4 of 4 have the right sign. This missed our marks. Their trends across dopants, and the solution energies, are unchecked.", "The crystals' ionisation energies in HSE06, one-shot or self-consistent, against 9 from photoemission on oxides and GaN: 7% off on average (our mark is 10%), and 3 are too large in size; the changes between them are 71% off (mark 50%), and 24 of 27 go the right way. This missed our marks.", "A search with twice the effort, from another seed, found a lower form, by over 0.05 eV a cell, in 3 of 35 of the dopants' depths that keep their phase. The largest gain was 1.05 eV a cell, or 70% of their mean solution energy.", "With hydrogen on the faces, the levels depend on which of several nearly tied arrangements is lowest. In 33 of our first 94 watered films with several forms, those within 0.1 eV of each other differed by over 0.5 eV in the vacuum's step, and by up to 1.9 eV, or 30% of an ionisation energy.", "In PBEsol, Quantum ESPRESSO's energies for each area differ from VASP's by 1.1% on average, in 82 of our bare films.", "On average over the 306 of our bare Hf0.5Zr0.5O2 films that had both, one-shot HSE06 differs from self-consistent HSE06 by 0.2% in the energy for each area, +0.05 eV (+0.6%) in the ionisation energy and +0.13 eV (+2.4%) in the gap.", "A dopant's own empty level may be further off. One-shot gaps are wider than self-consistent ones by 10% in TiO2, 32% in CeO2, and within 5% of them in our other compounds that had both.", "A doped film often has several nearly tied forms, and which is lowest can change the vacuum's step by 1 eV, or as much as its whole size."], "doubts": ["Some of these results are doubtful; see the notes after them."], "thickness_at_the_crystal's_density_nm": 1.89, "segregation_energy_eV_per_La": {"about": "The film's energy with the dopants there, over that with them in its middle.", "in the top layer": {"r²SCAN+rVV10": -1.135, "r²SCAN": -1.154, "PBEsol": -1.07, "LDA": -1.047, "one-shot HSE06": -1.186, "methods_agree_on_the_sign": "yes"}, "in the second layer": {"r²SCAN+rVV10": -0.146, "r²SCAN": -0.167, "PBEsol": -0.193, "LDA": -0.211, "one-shot HSE06": -0.226, "methods_agree_on_the_sign": "yes"}}, "about_the_edges": "Against the vacuum beside each face. The film's own edges are its last filled and first empty levels, wherever in the film they lie.", "the_undoped_film's_own_edges_eV": {"r²SCAN+rVV10": {"top": {"ionisation_energy": 6.58, "electron_affinity": 2.27}, "bottom": {"ionisation_energy": 6.54, "electron_affinity": 2.23}, "gap": 4.31}, "one-shot HSE06": {"top": {"ionisation_energy": 7.31, "electron_affinity": 1.82}, "bottom": {"ionisation_energy": 7.27, "electron_affinity": 1.78}, "gap": 5.49}}, "about_the_sites": "Coordinations are Hoppe's effective ones, with their weighted bond lengths, and charges are Bader's. A vacancy's place is the undoped film's O site that is left over when the others are paired with the doped film's anions. Those often move so that two or more sites share the vacancy, and another of them, a few Å away, could then as well have been given.", "with_the_dopants": {"in the top layer": {"search": "PET-MAD relaxed 1427 starts, of which 0 left the phase, and r²SCAN+rVV10 relaxed 5. Of PET-MAD's starts, 3 came from the forms that like dopants or hosts take. The others ended +0.10, +0.19, +0.25 and +0.29 eV from this one.", "r²SCAN+rVV10_change_in_the_bonds_far_from_them_A": 0.01, "that_change_in_each_layer_from_the_top_A": [0.54, 0.1, 0.03, 0.01, 0.01, 0.0], "solution_energy_eV_per_La": {"r²SCAN+rVV10": -0.174, "r²SCAN": -0.16, "PBEsol": -0.211, "LDA": -0.273, "one-shot HSE06": -0.215, "methods_agree_on_the_sign": "yes"}, "change_from_the_undoped_film_in_the_top's_vacuum_over_the_bottom's_eV": {"r²SCAN+rVV10": -0.36, "r²SCAN": -0.37, "PBEsol": -0.34, "LDA": -0.3}, "the_film's_own_edges_eV": {"r²SCAN+rVV10": {"top": {"ionisation_energy": 6.25, "electron_affinity": 1.91}, "bottom": {"ionisation_energy": 6.57, "electron_affinity": 2.23}, "gap": 4.34}, "one-shot HSE06": {"top": {"ionisation_energy": 6.98, "electron_affinity": 1.46}, "bottom": {"ionisation_energy": 7.31, "electron_affinity": 1.78}, "gap": 5.52}}, "r²SCAN+rVV10_sites": [{"what": "La", "depth_under_the_top_layer_A": -0.69, "coordination": 5.8, "bond_A": 2.415, "bader_charge_e": 2.16}, {"what": "La", "depth_under_the_top_layer_A": -0.37, "distances_to_those_before_A": [3.65], "coordination": 5.9, "bond_A": 2.375, "bader_charge_e": 2.16}, {"what": "O vacancy", "depth_under_the_top_layer_A": -1.77, "distances_to_those_before_A": [3.48, 3.8]}]}, "in the second layer": {"search": "PET-MAD relaxed 1425 starts, of which 0 left the phase, and r²SCAN+rVV10 relaxed 5. Of PET-MAD's starts, 2 came from the forms that like dopants or hosts take. The others ended +0.10, +0.10, +0.10 and +0.14 eV from this one.", "r²SCAN+rVV10_change_in_the_bonds_far_from_them_A": 0.05, "that_change_in_each_layer_from_the_top_A": [0.52, 0.55, 0.17, 0.08, 0.04, 0.03], "solution_energy_eV_per_La": {"r²SCAN+rVV10": 0.814, "r²SCAN": 0.827, "PBEsol": 0.666, "LDA": 0.564, "one-shot HSE06": 0.744, "methods_agree_on_the_sign": "yes"}, "change_from_the_undoped_film_in_the_top's_vacuum_over_the_bottom's_eV": {"r²SCAN+rVV10": -0.08, "r²SCAN": -0.08, "PBEsol": -0.09, "LDA": -0.08}, "the_film's_own_edges_eV": {"r²SCAN+rVV10": {"top": {"ionisation_energy": 6.48, "electron_affinity": 2.28}, "bottom": {"ionisation_energy": 6.52, "electron_affinity": 2.32}, "gap": 4.2}, "one-shot HSE06": {"top": {"ionisation_energy": 7.23, "electron_affinity": 1.84}, "bottom": {"ionisation_energy": 7.27, "electron_affinity": 1.88}, "gap": 5.39}}, "r²SCAN+rVV10_sites": [{"what": "La", "depth_under_the_top_layer_A": 3.17, "coordination": 7.5, "bond_A": 2.42, "bader_charge_e": 2.13}, {"what": "La", "depth_under_the_top_layer_A": 2.8, "distances_to_those_before_A": [3.66], "coordination": 6.5, "bond_A": 2.382, "bader_charge_e": 2.12}, {"what": "O vacancy", "depth_under_the_top_layer_A": 1.37, "distances_to_those_before_A": [3.7, 3.48]}]}, "in the middle": {"search": "PET-MAD relaxed 820 starts, of which 7 left the phase, and r²SCAN+rVV10 relaxed 3. Of PET-MAD's starts, 6 came from the forms that like dopants or hosts take. The others ended +0.01 and +0.01 eV from this one.", "r²SCAN+rVV10_change_in_the_bonds_far_from_them_A": 0.06, "that_change_in_each_layer_from_the_top_A": [0.02, 0.04, 0.24, 0.64, 0.18, 0.1], "solution_energy_eV_per_La": {"r²SCAN+rVV10": 0.961, "r²SCAN": 0.994, "PBEsol": 0.859, "LDA": 0.775, "one-shot HSE06": 0.97, "methods_agree_on_the_sign": "yes"}, "change_from_the_undoped_film_in_the_top's_vacuum_over_the_bottom's_eV": {"r²SCAN+rVV10": -0.32, "r²SCAN": -0.32, "PBEsol": -0.29, "LDA": -0.29}, "the_film's_own_edges_eV": {"r²SCAN+rVV10": {"top": {"ionisation_energy": 6.38, "electron_affinity": 2.69}, "bottom": {"ionisation_energy": 6.66, "electron_affinity": 2.96}, "gap": 3.69}, "one-shot HSE06": {"top": {"ionisation_energy": 7.12, "electron_affinity": 2.24}, "bottom": {"ionisation_energy": 7.4, "electron_affinity": 2.52}, "gap": 4.88}}, "r²SCAN+rVV10_sites": [{"what": "La", "depth_under_the_top_layer_A": 9.63, "coordination": 6.1, "bond_A": 2.363, "bader_charge_e": 2.11}, {"what": "La", "depth_under_the_top_layer_A": 9.41, "distances_to_those_before_A": [3.64], "coordination": 7.1, "bond_A": 2.451, "bader_charge_e": 2.14}, {"what": "O vacancy", "depth_under_the_top_layer_A": 9.73, "distances_to_those_before_A": [2.22, 1.63]}]}}, "r²SCAN+rVV10_structure_with_the_dopants_in_the_top_layer": {"cell_A": [[6.726, 0.0, 0.0], [3.239, 6.537, 0.0], [0.0, 0.0, 35.4]], "fractional_positions": {"O": "0.7750 0.4792 0.8021; 0.5389 0.8110 0.7612; 0.2860 0.4921 0.7509; 0.8121 0.9690 0.7465; 0.0792 0.1937 0.7439; 0.7870 0.5301 0.7085; 0.4773 0.1834 0.6973; 0.0317 0.6994 0.6901; 0.4008 0.8444 0.6816; 0.8003 0.2357 0.6643; 0.1470 0.3529 0.6507; 0.7035 0.8905 0.6447; 0.3920 0.5291 0.6349; 0.1122 0.9045 0.6201; 0.7900 0.5540 0.6091; 0.3547 0.0774 0.6026; 0.7091 0.1992 0.5927; 0.0960 0.5934 0.5733; 0.4518 0.7253 0.5630; 0.0081 0.2506 0.5562; 0.6959 0.8954 0.5444; 0.4179 0.2692 0.5313; 0.0954 0.9200 0.5197; 0.6579 0.4433 0.5141; 0.0108 0.5667 0.5030; 0.3997 0.9624 0.4843; 0.7557 0.0922 0.4740; 0.3123 0.6161 0.4678; 0.9997 0.2613 0.4554; 0.7223 0.6363 0.4423; 0.4006 0.2865 0.4301; 0.9628 0.8095 0.4251; 0.3175 0.9303 0.4145; 0.7013 0.3346 0.3948; 0.0596 0.4602 0.3848; 0.6158 0.9837 0.3789; 0.3044 0.6278 0.3651; 0.0266 0.0040 0.3549; 0.7033 0.6552 0.3410; 0.2643 0.1786 0.3359; 0.6303 0.2854 0.3245; 0.0017 0.7055 0.3062; 0.3621 0.8339 0.2972; 0.9178 0.3580 0.2890; 0.6008 0.9952 0.2722; 0.3275 0.3772 0.2676; 0.0152 0.0136 0.2537; 0.5589 0.5539 0.2491; 0.9366 0.6647 0.2332; 0.2442 0.1828 0.2134; 0.6343 0.1750 0.2063", "H": "0.9325 0.4335 0.7989; 0.7019 0.6164 0.7900; 0.5482 0.9178 0.7760; 0.7733 0.3708 0.6750; 0.9894 0.5345 0.2202; 0.4815 0.1806 0.2045; 0.7360 0.0312 0.2040; 0.1788 0.1160 0.1979", "La": "0.6776 0.3142 0.7436; 0.1904 0.8424 0.7346", "Zr": "0.1461 0.3836 0.7127; 0.6903 0.8446 0.7059; 0.0307 0.6679 0.6299; 0.9974 0.2135 0.6154; 0.3392 0.0308 0.5404; 0.2953 0.5826 0.5287; 0.6414 0.3997 0.4513; 0.6000 0.9492 0.4396; 0.9450 0.7669 0.3630; 0.9047 0.3156 0.3500; 0.2402 0.1391 0.2720; 0.2072 0.6900 0.2641", "Hf": "0.5046 0.2194 0.6382; 0.4644 0.7719 0.6261; 0.8106 0.5866 0.5481; 0.7690 0.1365 0.5360; 0.1156 0.9513 0.4592; 0.0754 0.5013 0.4469; 0.4211 0.3190 0.3694; 0.3777 0.8719 0.3581; 0.7145 0.6907 0.2809; 0.6828 0.2430 0.2673"}}, "notes_on_the_results": {"doubts": ["With the host's own atoms put back, the film with the dopants in the top layer relaxes in PET-MAD to 1.20 eV over the undoped film, so its values probably include a lasting rearrangement of the host or its protons."]}, "run_times": ["a crystal's r²SCAN+rVV10 relaxation in VASP, with steps from PET-MAD, 2 runs (12 atoms): 255 to 473 s each on 16 vCPUs (AMD EPYC).", "a search of the faces with the learned potential PET-MAD, 4 runs (72 to 84 atoms): 281 to 829 s each on 16 vCPUs (AMD EPYC, Intel Xeon).", "a film's r²SCAN+rVV10 relaxation in VASP, with steps from PET-MAD, 22 runs (72 to 84 atoms): 822 to 3,792 s each on 16 vCPUs (AMD EPYC, Intel Xeon).", "a search of the dopants' sites with the learned potential PET-MAD, 16 runs (83 atoms): 331 to 1,892 s each on 32 vCPUs (AMD EPYC, Intel Xeon).", "a search of the dopants' sites with the learned potential PET-MAD, 3 runs (83 atoms): 86 to 191 s each on 8 vCPUs (AMD EPYC).", "a film's single points in VASP, in r²SCAN+rVV10, r²SCAN, PBEsol and the LDA, with Bader's charges by critic2, 4 runs (83 to 84 atoms): 1,800 to 4,493 s each on 16 vCPUs (Intel Xeon).", "a film's one-shot HSE06 single point in VASP, after one in r²SCAN+rVV10, 4 runs (83 to 84 atoms): 1,821 to 2,323 s each on 32 vCPUs (AMD EPYC, Intel Xeon).", "a crystal's single points in VASP, in r²SCAN+rVV10, r²SCAN, PBEsol and the LDA, with Bader's charges by critic2, 2 runs (5 to 12 atoms): 186 to 233 s each on 8 vCPUs (AMD EPYC).", "a crystal's one-shot HSE06 single point in VASP, after one in r²SCAN+rVV10, 3 runs (5 to 12 atoms): 135 to 269 s each on 8 vCPUs (AMD EPYC).", "a crystal's r²SCAN+rVV10 relaxation in VASP, with steps from PET-MAD (5 atoms): 461 s on 8 vCPUs (AMD EPYC).", "a crystal's single points in VASP, in r²SCAN+rVV10, r²SCAN, PBEsol and the LDA, with Bader's charges by critic2 (12 atoms): 176 s on 16 vCPUs (AMD EPYC)."]}